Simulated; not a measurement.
{"formula": "RbTl2CuO2", "space_group": "Pnnm", "property": "relaxed structure and formation energy", "method": {"name": "r²SCAN+rVV10", "program": "our DFT code"}, "notes": ["The values with spin–orbit coupling rest on a further run, with no atom moved. All the others leave it out. In our tests on six compounds, our DFT code and VASP differed by 0.01 eV per atom on average in the coupling's effect on the formation energy.", "The hull is built from a list of measured and predicted phases of these elements, in the same method. Most of those were relaxed by a learned potential and then loosely by DFT, which in a few left the potential's cell as it was.", "In our tests the cohesive energies of 22 transition metals missed by 0.4 eV per atom on average, and a compound carries its elements' errors in proportion.", "Without spin–orbit coupling, which lowers free atoms of Tl, Pb, Bi and Po, the cohesive energy is too high.", "The formation energy is relative to bcc Rb, hcp Tl, fcc Cu and O₂ molecules.", "Our list of phases has no other structure of this formula, so none was compared.", "r²SCAN binds monovalent Cu in oxides too weakly against divalent Cu and the metal, by about 0.1 eV for each Cu atom in our test against measurement. So it makes Cu₂O unstable against CuO and Cu, though the real one is stable.", "r²SCAN+rVV10 puts Cu's and Ag's filled d levels too high, so such a compound's gap is typically 0.8 to 1.5 eV too narrow, and can close."], "caution": "Some of these results are doubtful; see the notes after them.", "values": {"formation_energy_eV_per_atom": -0.836, "energy_above_hull_meV_per_atom": 40, "cohesive_energy_eV_per_atom": 3.4, "band_gap_eV": 0.47, "gap_is_direct": false, "least_direct_gap_eV": 0.52, "density_g_per_cm3": 7.02, "volume_Å3_per_atom": 23.24, "magnetic_order": "none", "formation_energy_with_spin_orbit_eV_per_atom": -0.805, "band_gap_with_spin_orbit_eV": 0.44, "least_direct_gap_with_spin_orbit_eV": 0.48, "dimensions_of_bonding": 3, "is_polar": false, "nearest_neighbours_Å": {"Cu–O": 1.79, "Tl–O": 2.36, "Rb–O": 2.84}, "neighbours": {"Rb": "4 O at 2.84 Å [RbO₄ square, angles 76 to 104°]", "Tl": "2 O at 2.36 Å (96° apart)", "Cu": "2 O at 1.79 Å (180° apart)", "O": "1 Cu at 1.79 Å, 2 Tl at 2.36 Å and 2 Rb at 2.84 Å [distorted OCuTl₂Rb₂ square pyramid]"}, "shortest_distances_of_other_pairs_Å": {"Tl–Cu": 3.26, "Rb–Rb": 3.5, "Tl–Tl": 3.5, "Cu–Cu": 3.5, "Rb–Tl": 3.6, "Rb–Cu": 3.74}, "lowest_mixture_of_other_formulas": [{"formula": "Tl2O", "space_group": "R-3m", "share_of_atoms": 0.5, "formation_energy_eV_per_atom": -0.68, "structure_is_from": "the Materials Project"}, {"formula": "RbCuO", "space_group": "I4/mmm", "share_of_atoms": 0.5, "formation_energy_eV_per_atom": -1.072, "structure_is_from": "the Materials Project"}], "energy_above_that_mixture_meV_per_atom": 40}, "structure": {"cell": {"a": 6.607, "b": 12.049, "c": 3.503}, "sites": [["Rb", "2a", 0, 0, 0], ["Tl", "4g", 0.3732, 0.2173, 0], ["Cu", "2c", 0, 0.5, 0], ["O", "4g", 0.2094, 0.5943, 0]], "relaxed_in": "r²SCAN+rVV10", "before_relaxation": {"source": "a calculated one from the Alexandria database", "space_group": "Pnnm", "cell": {"a": 6.746, "b": 12.955, "c": 3.624}, "sites": [["Rb", "2a", 0, 0, 0], ["Tl", "4g", 0.3845, 0.1999, 0], ["Cu", "2c", 0, 0.5, 0], ["O", "4g", 0.212, 0.5865, 0]]}}, "notes_on_the_results": {"notes": ["DFT reaches this structure both by itself and after a learned potential has taken the relaxation's first steps. No distortion of lower symmetry was looked for, except any that an order of spins or orbitals brings, so the crystal may be unstable against one.", "With a gap as narrow as this crystal's, r²SCAN+rVV10 can put the wrong valley lowest, as it does in Ge.", "The strongest bonds, judged by their lengths, form a three-dimensional network only if contacts that aren't among the listed neighbours are counted too, of which the shortest is Rb–Tl at 3.92 Å.", "No moments survive from a start with parallel spins.", "The band gap is indirect, from a point near k = (0, 0, 0.18) to Γ. The least direct gap lies at Γ. Here k is in the reciprocal axes of the conventional cell.", "Spin–orbit coupling changes the gap by at most a third, and on average narrows the direct gaps by under a third of the least one, so the bands are taken not to be inverted by it."], "on_the_method": {"known_error": "On compounds with a large volume per atom in our tests, it missed measured formation enthalpies by 0.06 eV per atom and volumes by 1.7% on average. Its competing phases and elements may have used any of our builds. Put on one zero, their energies agreed within 0.13 meV per atom in nine of ten, but about one magnetic run in fifty ended in another state."}}, "run_times": {"relaxation_and_ground_state": ["The learned potential PET-MAD, first guess at the structure, which DFT may not use (12 atoms): 12 s on 4 vCPUs (AMD EPYC).", "Our DFT code, r²SCAN+rVV10 single point, 6 runs (12 atoms): from 13 s (48 k-points) to 41 s (192 k-points) on 4 vCPUs (Intel Xeon), summing to 2.7 min.", "Our DFT code, r²SCAN+rVV10 relaxation (12 atoms, 64 k-points, 6 steps): 14 s on 16 vCPUs (Intel Xeon).", "Our DFT code, r²SCAN+rVV10 relaxation, 2 runs (12 atoms): 21 s (36 k-points, 2 steps) and 44 s (30 k-points, 6 steps) on 4 vCPUs (Intel Xeon).", "Our DFT code, r²SCAN+rVV10 single point with band energies (12 atoms, 84 k-points, bands at 115 k-points): 15 s on 16 vCPUs (Intel Xeon).", "Our DFT code, r²SCAN+rVV10 single point with band energies (12 atoms, 84 k-points, bands at 11 k-points): 22 s on 4 vCPUs (Intel Xeon).", "Our DFT code, r²SCAN+rVV10+SOC single point with band energies, 2 runs (12 atoms, 48 k-points): 18 s (with a search for the band edges over many further k-points) and 20 s (bands at 14 k-points) on 16 vCPUs (Intel Xeon).", "Together these used 35 vCPU-minutes."]}}